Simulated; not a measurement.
{"title": "A matched pair for the selective deposition of La₂O₃: LaCp₃, with aniline as the inhibitor, on W(110) and on HfO₂", "precursor": "LaCp₃ [tris(cyclopentadienyl)lanthanum]", "inhibitor": "aniline", "co-reactant": "H₂O [water]", "series": ["Selective deposition: each precursor, after aniline, on two surfaces. The first is bare W(110), and the second is amorphous HfO₂ with 6.7 OH per nm²"], "method": "Plane-wave PAW DFT, on periodic slabs. Learned potentials quenched any glass and proposed the poses and paths, and r²SCAN+rVV10 refined the lowest, so it gives the structures, bond lengths and charges. The other functionals' energies are single points on those structures, with hybrids only where the slab has a gap. A lower pose or path may exist, and only a few sorts of first reaction were searched. On a layer those were up to three sorts at what is left of the surface, and one attack on the inhibitor.", "known_errors": "Such calculations failed our test of whether they predict a measured selectivity. A kinetic rule, which we fixed beforehand, turned their energies into a call of growth on one surface, on the other, or with no selectivity. It was right for 22 of 50 published cases (44%), where always saying “no selectivity” is right for 25. Of the 25 selective cases it got 6 and had 3 backwards, and it called 9 of the other 25 selective. Where all the functionals agreed it was right for 19 of 38. On 24 further cases it got 11, as does that same guess. This tests the slabs, the energies and that rule together, and says nothing of any one energy's accuracy. The simpler comparisons of rates that are given here weren't tested themselves, and neither they nor the methods' agreement should be read as a forecast of whether or where a film grows. Each surface is one small, ideal patch, which is taken to stay as it is. A rate is that of the most reactive site that was found, however scarce, so a face with few such sites can seem as reactive as one with many. Steps, grain boundaries, dirt, later reactions, the precursor's decomposition in the gas and the growth of nuclei are left out, so a ratio of first steps' rates isn't a film's selectivity. This method's transition states missed our check against measurements: r²SCAN+rVV10 put 18 of 19, mostly of small molecules on silicon and metals, lower against the gas than experiments do, and was off by 0.38 eV on average (76% of their mean size, or 3.7 decades in a rate at 250 °C), and rev-vdW-DF2 by 0.30 eV (59%). A second check judged r²SCAN+rVV10's mean errors by pass marks that we fixed beforehand. Its measurements are mostly of small molecules, and its desorptions mostly of weakly bound ones, near 200 K. The 55 free-energy barriers to desorption from metals were 22% off, mostly too high, which passes, but is no better than guessing one value for all (rev-vdW-DF2 was 30% off, mostly too low, and misses). Without Au and Ag r²SCAN+rVV10's error is 32%, which would miss. The 31 on bare oxides and graphite were 18% off, which passes (rev-vdW-DF2 was 29% off, and misses). The 20 prefactors of desorption were 1.5 decades off, mostly too high, which only just passes, but is no better than guessing one value for all. The 16 free-energy barriers to a first reaction on metals were 26% off, mostly too low, which misses (rev-vdW-DF2 was 26% off, mostly too low, and misses). The 14 free-energy barriers to a layer's decomposition on metals were 51% off, mostly too high, which misses, and is no better than guessing one value for all (rev-vdW-DF2 was 50% off, and misses). The worst was four times too high, in a perfect layer that left its fragments no free site, and 3 more layers gave no value. The 10 chances that a precursor reacts at a collision were 4.2 decades off, too high in 8, which misses, and is no better than guessing one value for all (rev-vdW-DF2 was 4.0 decades off, too high in 8, and misses). About half of those references are our estimates from the dose that saturates a face, whereas the calculation is for its best site. The 12 chances that H₂ or CH₄ reacts at a collision with a metal were 1.6 decades off, too high in 12, which passes (rev-vdW-DF2 was 1.0 decades off, too high in 10, and passes). The 43 full layers' densities were 27% off, which misses. On metals the outcome was right for 42 of 43 molecules that react on heating, and 18 of 27 that leave whole, which misses. Another 5 of its slowest cases hadn't ended. No rate was checked for a precursor of Mo, Ru or Hf, on a native oxide, or for any precursor on a layer.", "definitions": "Energies are electronic ones, in eV, with no zero-point term. A binding energy, a top and a reaction energy count from the surface and the molecule apart, and are negative where they lie lower. A reaction's top is its highest saddle, or what stands in for one, and its products may lie higher still. Its barrier is that top above the whole molecule's bound state, as it's given. No barrier was searched between that state and the gas or a path's start, so the desorption barrier is taken as the binding's size. A reaction's values are those of the site where its path was followed, and its product may lie lower at another. A table of the fastest reaction's rates takes each method's own fastest at each temperature. But on a layer each reaction's way in from the gas was followed too, and gives the top where it's the harder step. A layer's loss counts from the intact layer, with any co-reactant apart. It's that of one of the better-held molecules, so a weaker one may go sooner, and the last ones later. A method that has no value for it is given r²SCAN+rVV10's in the fates. Those and the uptakes are a freshly dosed layer's, before any co-reactant. A star marks what is bound to the surface, and ·H a molecule or ligand that has taken up a hydrogen.", "rates": {"about": "Rates are by transition-state theory, from each named method's energies on r²SCAN+rVV10's structures, with a value for each temperature. The spread is the range of the methods' logarithms. rev-vdW-DF2 and optB88-vdW are close kin, so their agreement shows little. Gases are ideal, with their translation, rigid rotation, symmetry number and spin. Calculated vibrations are r²SCAN+rVV10's harmonic ones, of the whole molecule and of the surface's light atoms that it engages. A small imaginary one counts as real, and any under 50 cm⁻¹ is raised to that. Estimated vibrations come from a rule of ours, which turns a gas's rigid motions into soft vibrations and is fitted to calculated ones, so their prefactors are only typical ones. On 919 calculated states, most of them outside that fit, it misses the free energy's thermal part by 12% on average (about 13-fold in a rate at 280 °C), and by far more with bulky ligands, so it's shifted to match a like calculated state where there is one. For a bulky precursor that is bonded or reacting on an insulator's layer, that shift instead comes from fits of ours to how tightly its structure is held, made on about 4,000 calculated states. With each face left out in turn, they miss those states' thermal part by 5% on average (about threefold in a rate at 250 °C). They're less sure in the most crowded states, and at a top that is no saddle. On a conductor's layer the same fits are used, and are less sure, since they were made on insulators. They're corrected there by half of their mean miss on the clean face, for that precursor or else for others. Every site is taken to cover 0.2 nm², to match the calculated one, to ignore its neighbours and to trap each molecule that strikes it while it's empty. Desorption follows from that by detailed balance. “At once” marks a constant over kT/h, about 10¹³ s⁻¹, where this theory fails and no spread is given. A reaction's rate is how fast an unreacted site is converted for good, if that were its only reaction. A product can fall back until its by-product leaves, or until a further step uses it up, which is assumed to take a second. Only the time that a site spends unreacted is counted, so a rate can exceed that step's. A layer's group that leaves as a molecule counts as lost only once it's in the gas. An H atom that splits off an arriving molecule on a metal is assumed not to return. The rate includes the wait for a molecule, so it can't exceed the collisions, and methods that all reach that limit may still differ on the barrier. Tunnelling, other conformers and a weakly bound molecule's free gliding are left out, so the spread isn't the whole error. These are single steps on an ideal face, and not rates of growth.", "celsius": [150, 250, 350], "pressures_Pa": {"precursor": 10, "inhibitor": 100, "co-reactant": 100}}, "surfaces": {"W(110)": {"is": "bare W(110)", "work_function_eV": {"r²SCAN+rVV10": 4.99}}, "HfO₂": {"is": "amorphous HfO₂ with 6.7 OH per nm²", "note": "This is one patch of 1.2 nm² of one glass, whose sites differ from each other and from other patches'.", "slab's_band_edges_from_the_vacuum_eV": {"r²SCAN+rVV10": {"highest_filled": -5.69, "lowest_empty": -1.4}, "HSE06-D3(BJ)": {"highest_filled": -6.39, "lowest_empty": -1.07}}}}, "precursor_on_the_clean_surfaces": {"W(110)": {"doubts": ["Some of these results are doubtful; see the notes after them."], "whole_molecule": {"held_by": "3 bonds between its La and the face's W and 10 bonds between its C and the face's W", "shortest_distances_Å": {"its La to the face's W": 3.01, "its C to the face's W": 2.13}, "its_most_stretched_bond": "La–C, by 88%", "bader_charge_of_the_bound_molecule_e": -1.01, "binding_energy_eV": {"r²SCAN+rVV10": -3.66, "rev-vdW-DF2": -3.13, "optB88-vdW": -2.92, "spread": "0.74 eV (20%)"}, "vibrations": "calculated", "desorption": {"log10_prefactor_per_second_at_250_C": 19.5, "log10_rate_constant_per_second": {"r²SCAN+rVV10": [-24.9, -16.4, -10.6], "rev-vdW-DF2": [-18.5, -11.2, -6.3], "optB88-vdW": [-16.0, -9.2, -4.6], "spread": [8.9, 7.2, 6.0]}}}, "fastest_reaction_by_r²SCAN+rVV10_at_250_C": {"equation": "LaCp₃ → C₁₅H₁₄La* + H*, by C–H scission", "doubts": ["Some of these results are doubtful; see the notes after them."], "sort": "scission of one of its C–H bonds", "lengths_at_its_top_Å": {"C–H, parting": 1.45}, "bader_charge_of_the_gas's_atoms_at_its_end_e": -1.9, "reaction_energy_eV": {"r²SCAN+rVV10": -4.76, "rev-vdW-DF2": -4.09, "optB88-vdW": -3.82, "spread": "0.94 eV (20%)"}, "vibrations": "calculated", "log10_prefactor_per_second_at_250_C": 13.0, "notes_on_the_results": {"doubts": ["On its path the molecule comes near its periodic image, so the values include that contact.", "Its reaction energy is that of a lower form of the product, to which no way was calculated."]}}, "other_reactions": [{"equation": "LaCp₃ → La(C₅H₅)₂* + C₅H₅*", "doubts": ["Some of these results are doubtful; see the notes after them."], "r²SCAN+rVV10": {"reaction_energy_eV": -3.59}, "notes_on_the_results": {"doubts": ["No path was found.", "On its path the molecule comes near its periodic image, so the values include that contact."]}}], "notes_on_the_results": {"doubts": ["The bound molecule comes within 2.4 Å of its periodic image, so its energy includes that contact.", "The bound molecule has a bond far longer than in the gas (La–C, by 88%), so it's only loosely called whole. Its binding, and the barriers that count from it, are those of a molecule that has already opened or partly come apart."]}}, "HfO₂": {"cell": "1.19 nm², 105 atoms before the gas, 1×1 k-points and 540 eV", "whole_molecule": {"held_by": "1 bond between its La and the face's O", "shortest_distances_Å": {"its La to the face's O": 2.62}, "its_most_stretched_bond": "La–C, by 4%", "bader_charge_of_the_bound_molecule_e": -0.03, "binding_energy_eV": {"r²SCAN+rVV10": -1.62, "rev-vdW-DF2": -1.31, "optB88-vdW": -1.67, "HSE06-D3(BJ)": -1.85, "ωB97M-V": -1.75, "spread": "0.54 eV (33%)"}, "vibrations": "calculated", "desorption": {"log10_prefactor_per_second_at_250_C": 18.6, "log10_rate_constant_per_second": {"r²SCAN+rVV10": [0.6, 4.0, 6.4], "rev-vdW-DF2": [4.3, 7.0, 8.9], "optB88-vdW": [0.0, 3.6, 6.0], "HSE06-D3(BJ)": [-2.1, 1.9, 4.6], "ωB97M-V": [-0.9, 2.8, 5.4], "spread": [6.4, 5.1, 4.3]}}}, "fastest_reaction_by_r²SCAN+rVV10_at_250_C": {"equation": "O–H* + LaCp₃ → O–La(C₅H₅)₂* + CpH", "sort": "exchange of its C₅H₅ with the face's O–H", "lengths_at_its_top_Å": {"O–H, parting": 1.28, "H–C, forming": 1.39, "La–O, forming": 2.71}, "reaction_energy_with_the_by_product_in_the_gas_eV": {"r²SCAN+rVV10": -1.22, "rev-vdW-DF2": -1.11, "optB88-vdW": -1.42, "HSE06-D3(BJ)": -1.51, "ωB97M-V": -1.38, "spread": "0.40 eV (33%)"}, "desorption_barrier_of_the_by_product_eV": {"r²SCAN+rVV10": 0.53, "rev-vdW-DF2": 0.43, "optB88-vdW": 0.57, "HSE06-D3(BJ)": 0.53, "ωB97M-V": 0.56, "spread": "0.14 eV (26%)"}, "vibrations": "calculated", "log10_prefactor_per_second_at_250_C": 12.6}, "other_reactions": [{"equation": "LaCp₃ → La(C₅H₅)₂* + C₅H₅*", "doubts": ["Some of these results are doubtful; see the notes after them."], "r²SCAN+rVV10": {"reaction_energy_eV": -1.4}, "notes_on_the_results": {"doubts": ["At 250 °C its product mostly falls back.", "Its reaction energy is that of a lower form of the product, to which no way was calculated."]}}]}}, "inhibitor_on_the_clean_surfaces": {"W(110)": {"whole_molecule": {"held_by": "10 bonds between its C and the face's W and 1 bond between its N and the face's W", "shortest_distances_Å": {"its C to the face's W": 2.19, "its N to the face's W": 2.28}, "its_most_stretched_bond": "C–C, by 6%", "bader_charge_of_the_bound_molecule_e": -1.12, "binding_energy_eV": {"r²SCAN+rVV10": -3.68, "rev-vdW-DF2": -3.2, "optB88-vdW": -2.91, "spread": "0.77 eV (21%)"}, "vibrations": "calculated", "desorption": {"log10_prefactor_per_second_at_250_C": 19.5, "log10_rate_constant_per_second": {"r²SCAN+rVV10": [-24.6, -16.1, -10.4], "rev-vdW-DF2": [-18.8, -11.5, -6.5], "optB88-vdW": [-15.3, -8.7, -4.2], "spread": [9.3, 7.4, 6.2]}}}, "fastest_reaction_by_r²SCAN+rVV10_at_250_C": {"equation": "aniline → NHPh* + H*, by N–H scission", "doubts": ["Some of these results are doubtful; see the notes after them."], "sort": "scission of its N–H bond", "lengths_at_its_top_Å": {"N–H, parting": 1.38}, "bader_charge_of_the_gas's_atoms_at_its_end_e": -1.82, "reaction_energy_eV": {"r²SCAN+rVV10": -3.94, "rev-vdW-DF2": -3.4, "optB88-vdW": -3.14, "spread": "0.80 eV (20%)"}, "vibrations": "calculated", "log10_prefactor_per_second_at_250_C": 13.5, "notes_on_the_results": {"doubts": ["By r²SCAN+rVV10 at 250 °C its H could return within a second, so its rate holds only if that H is carried off.", "Its reaction energy is that of a lower form of the product, to which no way was calculated."]}}, "other_reactions": [{"equation": "aniline → C₆H₆N* + H*, by C–H scission", "r²SCAN+rVV10": {"reaction_energy_eV": -3.82}}]}, "HfO₂": {"cell": "1.19 nm², 105 atoms before the gas, 1×1 k-points and 540 eV", "whole_molecule": {"held_by": "1 bond between its N and the face's Hf and 1 hydrogen bond between its H and the face's O", "shortest_distances_Å": {"its N to the face's Hf": 2.45, "its H to the face's O": 1.93}, "bader_charge_of_the_bound_molecule_e": 0.05, "binding_energy_eV": {"r²SCAN+rVV10": -1.4, "rev-vdW-DF2": -1.18, "optB88-vdW": -1.42, "HSE06-D3(BJ)": -1.54}, "vibrations": "calculated", "desorption": {"log10_prefactor_per_second_at_250_C": 18.3, "log10_rate_constant_per_second": {"r²SCAN+rVV10": [3.1, 6.0, 8.0], "rev-vdW-DF2": [5.7, 8.1, 9.7], "optB88-vdW": [2.8, 5.8, 7.8], "HSE06-D3(BJ)": [1.4, 4.7, 6.9], "ωB97M-V": [1.9, 5.1, 7.2], "spread": [4.3, 3.4, 2.8]}}}, "fastest_reaction_by_r²SCAN+rVV10_at_250_C": {"equation": "OH* + aniline → NHPh* + H₂O", "sort": "condensation of its N–H with the face's O–H group", "lengths_at_its_top_Å": {"N–H, parting": 1.44, "H–O, forming": 1.11, "Hf–N, forming": 2.28}, "reaction_energy_with_the_by_product_in_the_gas_eV": {"r²SCAN+rVV10": 0.28, "rev-vdW-DF2": 0.39, "optB88-vdW": 0.29, "HSE06-D3(BJ)": 0.1, "ωB97M-V": 0.25, "spread": "0.29 eV (104%)"}, "desorption_barrier_of_the_by_product_eV": {"r²SCAN+rVV10": 0.63, "rev-vdW-DF2": 0.58, "optB88-vdW": 0.65, "HSE06-D3(BJ)": 0.58, "ωB97M-V": 0.6, "spread": "0.07 eV (11%)"}, "vibrations": "calculated", "log10_prefactor_per_second_at_250_C": 13.2}, "other_reactions": [{"equation": "aniline → aniline*, which only swaps a proton with the face", "doubts": ["Some of these results are doubtful; see the notes after them."], "r²SCAN+rVV10": {"reaction_energy_eV": -1.37}, "notes_on_the_results": {"doubts": ["At 250 °C its product mostly falls back.", "Its saddle is very loose, or another motion's.", "Bonds other than its own changed too, and the energies include that.", "Its product is the whole molecule again, so its energy is no scission's, and its rate is only that of the swap."]}}]}}, "inhibitor_layers": {"W(110)": {"form": "a layer of C₆H₆N from aniline, held by N–W and C–W bonds (aniline → C₆H₆N* + ½ H₂)", "molecules_in_the_cell": 4, "molecules_per_nm2": 2.7, "height_Å": 3.5, "bonds_to_the_face": {"N–W": {"for_each_molecule": 2.0, "mean_Å": 2.21}, "C–W": {"for_each_molecule": 6.0, "mean_Å": 2.4}}, "share_of_the_face_hidden_from_above": 0.9, "widest_opening_from_above_Å": 1.9, "widest_opening_with_one_missing_Å": 4.2, "energy_of_adding_the_first_eV": {"r²SCAN+rVV10": -3.16, "rev-vdW-DF2": -2.84, "optB88-vdW": -2.62, "spread": "0.54 eV (17%)"}, "loss_by_H₂O": {"equation": "C₆H₆N* + H₂O → aniline + OH*", "doubts": ["Some of these results are doubtful; see the notes after them."], "note": "In r²SCAN+rVV10 its top is crossed far faster than this, and the rate is set by the escape of what leaves.", "vibrations": "calculated", "notes_on_the_results": {"doubts": ["The layer is crowded, in that its weakest molecule gains 1.6 eV less than a lone one in r²SCAN+rVV10. Any one molecule's loss can relieve that, so a fast loss may only thin the layer."]}}}, "HfO₂": {"form": "a layer of C₆H₆N from aniline, held by N–Hf bonds, in place of some of the face's OH (aniline + OH* → C₆H₆N* + H₂O)", "molecules_in_the_cell": 5, "molecules_per_nm2": 4.2, "height_Å": 4.2, "bonds_to_the_face": {"N–Hf": {"for_each_molecule": 1.6, "mean_Å": 2.26}}, "share_of_the_face_hidden_from_above": 0.95, "widest_opening_from_above_Å": 1.2, "widest_opening_with_one_missing_Å": 2.3, "face's_protons_left_in_the_cell": {"O–H": 3}, "energy_of_adding_the_first_eV": {"r²SCAN+rVV10": 0.23, "rev-vdW-DF2": 0.34, "optB88-vdW": 0.24, "HSE06-D3(BJ)": 0.04, "ωB97M-V": 0.19, "spread": "0.30 eV (130%)"}, "loss_by_heat": {"equation": "C₆H₆N* + H* → aniline", "doubts": ["Some of these results are doubtful; see the notes after them."], "reaction_energy_with_the_by_product_in_the_gas_eV": {"r²SCAN+rVV10": 1.11, "rev-vdW-DF2": 0.84, "optB88-vdW": 1.06, "HSE06-D3(BJ)": 1.26, "ωB97M-V": 1.13, "spread": "0.42 eV (38%)"}, "vibrations": "calculated and estimated", "log10_rate_per_molecule_per_second": {"r²SCAN+rVV10": [4.8, 6.9], "rev-vdW-DF2": [4.3, 6.7, 8.0], "optB88-vdW": [0.9, 4.2, 6.4], "HSE06-D3(BJ)": [0.2, 3.6, 5.9], "ωB97M-V": [0.3, 3.7, 6.0]}, "notes_on_the_results": {"doubts": ["A stretch of its way has no located saddle, and a higher one may lie there.", "Its top has no imaginary vibration among the atoms that were moved, so it's very flat, or needs more of the face to move.", "The layer is crowded, in that its weakest molecule gains 0.5 eV less than a lone one in r²SCAN+rVV10. Any one molecule's loss can relieve that, so a fast loss may only thin the layer."]}}, "loss_by_H₂O": {"equation": "C₆H₆N* + H₂O → aniline + OH*", "doubts": ["Some of these results are doubtful; see the notes after them."], "vibrations": "calculated", "notes_on_the_results": {"doubts": ["A stretch of its way has no located saddle, and a higher one may lie there.", "One of its bonds parts where no saddle was located, so its saddle is that of another stage.", "The layer is crowded, in that its weakest molecule gains 0.5 eV less than a lone one in r²SCAN+rVV10. Any one molecule's loss can relieve that, so a fast loss may only thin the layer."]}}, "notes_on_the_results": {"doubts": ["At 200 °C, with the inhibitor at 100 Pa and what it gives off at 0.1 Pa, this layer's free energy is about 1.2 eV a cell above that of the clean face, by r²SCAN+rVV10 and a lone molecule's thermal terms. So it would fill only with more of the inhibitor, or less of that gas."]}}}, "precursor_on_a_full_layer": {"W(110)": {"cell": "1.48 nm², with 136 atoms in the slab and its layer, 2×2 k-points and a cutoff of 510 eV", "not_searched": ["The clean face's reaction LaCp₃ → La(C₅H₅)₂* + C₅H₅* wasn't searched here."], "whole_molecule": {"held_by": "bonding of its La to an inhibitor's N", "shortest_distances_Å": {"its La to an inhibitor's N": 3.0}, "height_of_its_La_above_the_undisturbed_layer's_highest_heavy_atom_Å": 0.6, "bader_charge_of_the_bound_molecule_e": -0.03, "binding_energy_eV": {"r²SCAN+rVV10": -1.23, "rev-vdW-DF2": -0.99, "optB88-vdW": -1.34, "spread": "0.35 eV (28%)"}, "vibrations": "estimated", "desorption": {"log10_prefactor_per_second_at_250_C": 19.5, "log10_rate_constant_per_second": {"r²SCAN+rVV10": [5.1, 7.9, 9.8], "rev-vdW-DF2": [8.1, 10.3, 11.8], "optB88-vdW": [3.9, 6.9, 8.9], "spread": [4.2, 3.4, 2.9]}}}, "fastest_reaction_by_r²SCAN+rVV10_at_250_C": {"equation": "LaCp₃ → C₁₅H₁₄La* + H*, by C–H scission", "doubts": ["Some of these results are doubtful; see the notes after them."], "sort": "scission of one of its C–H bonds", "lengths_at_its_top_Å": {"C–H, parting": 1.54}, "reaction_energy_eV": {"r²SCAN+rVV10": -0.73, "rev-vdW-DF2": -0.4, "optB88-vdW": -0.5, "spread": "0.33 eV (45%)"}, "vibrations": "estimated", "log10_prefactor_per_second_at_250_C": 12.9, "notes_on_the_results": {"doubts": ["By r²SCAN+rVV10 at 250 °C its H could return within a second, so its rate holds only if that H is carried off.", "Its saddle wasn't followed down to the reactants and the products.", "The search moved inhibitors by up to 1.5 Å across the face, and the energies include that. No barrier to those moves was calculated, so the layer may block more than this shows."]}}, "other_reactions": [{"equation": "[C₆H₅N]H* + LaCp₃ → [C₆H₅N]La(C₅H₅)₂* + CpH, where the inhibitor's group is in square brackets", "r²SCAN+rVV10": {"reaction_energy_with_the_by_product_in_the_gas_eV": 0.57}}]}, "HfO₂": {"note": "These take the layer as given, though r²SCAN+rVV10 doesn't show it to stay at 150 or 250 or 350 °C.", "cell": "1.19 nm², with 160 atoms in the slab and its layer, 1×1 k-points and a cutoff of 540 eV", "not_searched": ["The clean face's reaction LaCp₃ → La(C₅H₅)₂* + C₅H₅* wasn't searched here."], "whole_molecule": {"held_by": "no bond or hydrogen bond, going by distances", "shortest_distances_Å": {"its La to an inhibitor's C": 3.22}, "height_of_its_La_above_the_undisturbed_layer's_highest_heavy_atom_Å": 0.6, "bader_charge_of_the_bound_molecule_e": -0.03, "binding_energy_eV": {"r²SCAN+rVV10": -0.95, "rev-vdW-DF2": -0.76, "optB88-vdW": -1.13, "HSE06-D3(BJ)": -0.93, "ωB97M-V": -1.14, "spread": "0.38 eV (40%)"}, "vibrations": "estimated", "desorption": {"log10_prefactor_per_second_at_250_C": 17.6, "log10_rate_constant_per_second": {"r²SCAN+rVV10": [7.6, 9.5, 10.8], "rev-vdW-DF2": [9.8, 11.3, 12.3], "optB88-vdW": [5.4, 7.8, 9.3], "HSE06-D3(BJ)": [7.8, 9.7, 10.9], "ωB97M-V": [5.2, 7.6, 9.2], "spread": [4.6, 3.7, 3.1]}}}, "other_reactions": [{"equation": "O–H* + LaCp₃ → O–La(C₅H₅)₂* + CpH", "doubts": ["Some of these results are doubtful; see the notes after them."], "r²SCAN+rVV10": {"reaction_energy_with_the_by_product_in_the_gas_eV": 1.65}, "notes_on_the_results": {"doubts": ["Its saddle wasn't followed down to the reactants and the products.", "The search drew one of the face's own O atoms 3.0 Å up, and the energies include that. No barrier to that was calculated.", "The search drew one of the face's own O atoms 2.9 Å up in the products, and the energies include that. No barrier to that was calculated.", "Other bonds changed too, or an inhibitor was pushed up, and the energies include that."]}}]}}, "precursor_on_a_layer_with_one_molecule_missing": {"W(110)": {"cell": "1.48 nm², with 123 atoms in the slab and its layer, 2×2 k-points and a cutoff of 510 eV", "not_searched": ["No further reaction was searched, since in the learned potential the precursor reacts freely with the face itself."], "whole_molecule": {"held_by": "bonding of its C to the face's W", "shortest_distances_Å": {"its C to the face's W": 2.15}, "height_of_its_La_above_the_undisturbed_layer's_highest_heavy_atom_Å": 2.1, "bader_charge_of_the_bound_molecule_e": -1.2, "binding_energy_eV": {"r²SCAN+rVV10": -1.95, "rev-vdW-DF2": -1.67, "optB88-vdW": -1.59, "spread": "0.36 eV (18%)"}, "vibrations": "estimated", "desorption": {"log10_prefactor_per_second_at_250_C": 20.4, "log10_rate_constant_per_second": {"r²SCAN+rVV10": [-2.5, 1.9, 4.8], "rev-vdW-DF2": [0.9, 4.6, 7.2], "optB88-vdW": [1.8, 5.3, 7.7], "spread": [4.3, 3.4, 2.9]}}}, "fastest_reaction_by_r²SCAN+rVV10_at_250_C": {"equation": "LaCp₃ → C₁₅H₁₄La* + H*, by C–H scission", "sort": "scission of one of its C–H bonds", "lengths_at_its_top_Å": {"C–H, parting": 1.48}, "reaction_energy_eV": {"r²SCAN+rVV10": -2.47, "rev-vdW-DF2": -2.15, "optB88-vdW": -2.23, "spread": "0.32 eV (13%)"}, "vibrations": "estimated", "log10_prefactor_per_second_at_250_C": 13.3}}, "HfO₂": {"note": "These take the layer as given, though r²SCAN+rVV10 doesn't show it to stay at 150 or 250 or 350 °C.", "cell": "1.19 nm², with 149 atoms in the slab and its layer, 1×1 k-points and a cutoff of 540 eV", "not_searched": ["The clean face's reaction LaCp₃ → La(C₅H₅)₂* + C₅H₅* wasn't searched here."], "whole_molecule": {"held_by": "bonding of its La to an inhibitor's C", "shortest_distances_Å": {"its La to an inhibitor's C": 3.06}, "height_of_its_La_above_the_undisturbed_layer's_highest_heavy_atom_Å": 0.4, "bader_charge_of_the_bound_molecule_e": -0.01, "binding_energy_eV": {"r²SCAN+rVV10": -1.16, "rev-vdW-DF2": -0.94, "optB88-vdW": -1.34, "HSE06-D3(BJ)": -1.15, "ωB97M-V": -1.38, "spread": "0.44 eV (38%)"}, "vibrations": "estimated", "desorption": {"log10_prefactor_per_second_at_250_C": 19.2, "log10_rate_constant_per_second": {"r²SCAN+rVV10": [6.7, 9.1, 10.7], "rev-vdW-DF2": [9.4, 11.3, 12.5], "optB88-vdW": [4.5, 7.4, 9.3], "HSE06-D3(BJ)": [6.9, 9.2, 10.8], "ωB97M-V": [4.1, 7.0, 8.9], "spread": [5.3, 4.3, 3.6]}}}, "fastest_reaction_by_r²SCAN+rVV10_at_250_C": {"equation": "[C₆H₅N]H* + LaCp₃ → [C₆H₅N]La(C₅H₅)₂* + CpH, where the inhibitor's group is in square brackets", "doubts": ["Some of these results are doubtful; see the notes after them."], "sort": "an attack at the inhibitor's own N–H", "lengths_at_its_top_Å": {"H–C, forming": 1.2, "La–N, forming": 2.75}, "reaction_energy_with_the_by_product_in_the_gas_eV": {"r²SCAN+rVV10": 0.36, "rev-vdW-DF2": 0.4, "optB88-vdW": 0.05, "HSE06-D3(BJ)": 0.34, "ωB97M-V": 0.18, "spread": "0.35 eV (97%)"}, "desorption_barrier_of_the_by_product_eV": "The products lie under 0.1 eV higher apart than where the path ended, which may be a strained state.", "vibrations": "calculated and estimated", "log10_prefactor_per_second_at_250_C": 12.6, "notes_on_the_results": {"doubts": ["Other bonds changed too, or an inhibitor was pushed up, and the energies include that."]}}, "other_reactions": [{"equation": "O–H* + LaCp₃ → O–La(C₅H₅)₂* + CpH", "doubts": ["Some of these results are doubtful; see the notes after them."], "r²SCAN+rVV10": {"reaction_energy_with_the_by_product_in_the_gas_eV": 0.42}, "notes_on_the_results": {"doubts": ["Its saddle wasn't followed down to the reactants and the products.", "The search drew one of the face's own O atoms 2.2 Å up, and the energies include that. No barrier to that was calculated.", "The search drew one of the face's own O atoms 2.3 Å up in the products, and the energies include that. No barrier to that was calculated.", "Other bonds changed too, or an inhibitor was pushed up, and the energies include that."]}}]}}, "comparison": {"about": "These are calculated steps on ideal slabs, and no forecast of whether or where a film grows, even where the methods agree. A rule that we built on such steps called 22 of 50 published cases of selective deposition rightly (44%), where always saying “no selectivity” gets 25. What follows comes from the same states as the rates above. The precursor's uptake is how often an empty site gains it for at least a second. Where the bound molecule stays that long, every collision is assumed to count, less any that a calculated saddle before that state turns back. Otherwise it's the collisions times the chance of its likeliest reaction that leaves its central atom there. It has a range where a product can fall back or carry that atom off, or where the whole molecule, if it ignored its neighbours, would fill most sites but leaves within a second, as the further step that uses that state up takes a second or no time. Where r²SCAN+rVV10 has a by-product leave within that second, its calculated exit is the further step, and gives no range. By our own criterion the inhibitor stays where a lone molecule takes the layer's form within 100 s at 100 Pa, and then can't return to the gas within a second. A form that loses an H to a metal, or an acidic one to a bare metallic nitride's N or a metal's adsorbed O (whose hop to the metal is assumed), stays instead unless it's over 0.2 eV uphill in free energy, with that H adsorbed or gone as H₂ at 0.1 Pa, and always where we lack the H's energy. The layer is then taken to be complete, unless heat removes one of its molecules, or takes one over the top of a scission on a metal (other than a β hydrogen's), within a second, which may only thin it, and the precursor then has no rate. Nor has it where a form that wouldn't last crosses such a top, or loses one of two fragments other than H, sooner than it returns to the gas. Otherwise, where no form stays the surface is taken to be clean, though a few molecules may still break there, and where only another form does, whose layer wasn't calculated, the precursor has no rate. A layer is full by our own cut-off on what a further molecule gains, and a missing molecule's site is as it was before the inhibitor came. Further bonds, cross-links and reactions of a molecule's leftover ligands are left out, and only a few sorts of loss were searched. A form that has given off a by-product is assumed not to return, though on a hydroxylated oxide it might, by taking a neighbouring OH's proton.", "the_inhibitor's_fate": {"W(110)": {"note": "These leave out its decomposition, which has no calculated rate.", "r²SCAN+rVV10": ["stays unless it decomposes", "stays unless it decomposes", "stays unless it decomposes"], "rev-vdW-DF2": ["stays unless it decomposes", "stays unless it decomposes", "stays unless it decomposes"], "optB88-vdW": ["stays unless it decomposes", "stays unless it decomposes", "stays unless it decomposes"]}, "HfO₂": {"r²SCAN+rVV10": ["thins or decomposes", "thins or decomposes", "thins or decomposes"], "rev-vdW-DF2": ["thins or decomposes", "thins or decomposes", "thins or decomposes"], "optB88-vdW": ["thins or decomposes", "thins or decomposes", "thins or decomposes"], "HSE06-D3(BJ)": ["thins or decomposes", "thins or decomposes", "thins or decomposes"], "ωB97M-V": ["reacts too slowly to stay", "thins or decomposes", "thins or decomposes"]}}, "log10_of_the_precursor's_uptake_on_W(110)_over_that_on_HfO₂": {"without the inhibitor": {"r²SCAN+rVV10": [0.0, 0.0, 0.0], "rev-vdW-DF2": [0.0, 0.0, 0.0], "optB88-vdW": [0.0, 0.0, 0.0], "spread": [0.0, 0.0, 0.0]}}, "at_250_C": {"the inhibitor": "By r²SCAN+rVV10, on W(110) the inhibitor stays unless it decomposes, and on HfO₂ it thins or decomposes. On W(110) no rate is given for the layer's loss by heat. On HfO₂ heat removes a better-held molecule of the layer in very roughly 10^-5 s (C₆H₆N* + H* → aniline, +1.1 eV). What that leaves can differ from the calculated gap. On HfO₂ H₂O removes a better-held molecule of the layer in very roughly 10^-4 s (C₆H₆N* + H₂O → aniline + OH*, -0.2 eV). What that leaves can differ from the calculated gap.", "without the inhibitor": "By r²SCAN+rVV10, on W(110) the precursor binds by 3.7 eV and stays, and is assumed to be taken up at every collision, which is an upper limit, as any barrier on its way in is left out. On W(110) its bound state already has a bond far longer than in the gas, and so is partly reacted. On HfO₂ the precursor is taken up by reacting (O–H* + LaCp₃ → O–La(C₅H₅)₂* + CpH), at about 10^4 s⁻¹. Its calculated uptake is within tenfold on the two by all 3 methods. It's over 1 s⁻¹ on both by all 3 methods."}}, "run_times": {"about": "Measured hours of all the calculations that this pair draws on, most of which other records share. A card is a GPU.", "programs": ["dft", "dft", "PET-MAD-S 1.6.0", "simple-dftd3 1.7"], "r²SCAN+rVV10": {"core_hours": 1692.52}, "rev-vdW-DF2": {"core_hours": 156.68}, "optB88-vdW": {"core_hours": 185.55}, "HSE06-D3(BJ)": {"core_hours": 126.16, "card_hours": 0.15}, "ωB97M-V": {"core_hours": 448.3, "card_hours": 0.31}, "searches, and other runs": {"core_hours": 680.36, "card_hours": 0.34}}}